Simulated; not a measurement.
{"formula": "Mg6CoO8", "space_group": "Fm-3m", "property": "band gap", "method": {"name": "HSE06, without phonons or spin–orbit coupling", "program": "dft", "known_error": "In our tests on 44 magnetic insulators of 3d metals, HSE06 missed the measured gap, mostly an edge of absorption, by 0.7 eV on average, and was usually too wide."}, "notes": ["Whether the gap is direct is judged in the zone of the magnetic cell, which is twice as large as the crystal's primitive cell and folds its bands.", "Excitations within a partly filled d shell can absorb light far below this gap.", "The remaining notes are on the crystal's structure and ground state.", "r²SCAN+U can choose the wrong magnetic order, or give one to a crystal that really has none."], "values": {"band_gap_eV": 3.42, "gap_type": "indirect", "least_direct_gap_eV": 3.48, "sizes_of_the_largest_moments_within_atomic_spheres_μB": {"Co": 1.06}}, "structure": {"cell": {"a": 8.338}, "sites": [["Mg", "24d", 0, 0.25, 0.25], ["Co", "4a", 0, 0, 0], ["O", "8c", 0.25, 0.25, 0.25], ["O", "24e", 0.2278, 0, 0]], "relaxed_in": "r²SCAN+U (U = 2.3 eV on Co)", "starting_structure": "a calculated one from the Alexandria database"}, "ground_state": {"method": "r²SCAN+U", "program": "dft", "energy_above_hull_meV_per_atom": 0, "band_gap_eV": 2.23, "magnetic_order": "antiferromagnetic"}, "run_times": {"this_property": ["HSE06 single point with band energies (30 atoms, 24 k-points, bands at 6 k-points, spin-polarised): 73 s on 16 vCPUs (AMD EPYC)."]}}